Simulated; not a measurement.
{"formula": "CoPdAl2", "space_group": "P4/mmm", "property": "magnetocrystalline anisotropy and orbital moments", "method": {"name": "r²SCAN with spin–orbit coupling, in the projected form, by second variation, summed by tetrahedra", "program": "dft", "known_error": "On 20 ferromagnetic metals in our tests, given their measured structures and orders, it had the measured easy direction for 16 and the anisotropy constant within a factor of two for 10, but another order can reverse its sign. r²SCAN has no unique form for spins that can tilt. On 60 random magnets with small cells, in the DFT code but with smearing, older PAW data and coarser k-meshes, the spin–orbit part in its multicollinear form, which we trust less, differed from the projected form's by a median of 21%, and had the other sign for 6. In the projected form, second variation came within 10% of self-consistent runs for 56 of the 58 of those that had both."}, "notes": ["The anisotropy is for 0 K, and includes the dipolar energy. We haven't tested the orbital moments against measurements.", "The remaining notes are on the crystal's structure and ground state.", "r²SCAN puts the magnetic metals Cr, Fe and Co too low in energy beside many of their compounds, so one that has been made can seem unstable, most of all where that element is among its competing phases.", "r²SCAN can give a metal moments that are too large, or that the real one lacks, and can choose the wrong order."], "caution": "The crystal's structure or ground state is in some doubt; see the notes after the results.", "structure": {"cell": {"a": 4.151, "c": 3.022}, "sites": [["Co", "1a", 0, 0, 0], ["Pd", "1c", 0.5, 0.5, 0], ["Al", "2e", 0, 0.5, 0.5]], "relaxed_in": "r²SCAN", "starting_structure": "a calculated one from the Alexandria database"}, "values": {"anisotropy_constant_MJ_per_m3": -0.2, "anisotropy_energy_meV_per_magnetic_atom": -0.065, "easy_plane_at_right_angles_to": "c", "direction_is_clear_of_the_k_point_error": true, "field_that_turns_it_out_of_the_plane_T": 1.9, "spin_magnetisation_T": 0.26, "orbital_moments_μB": {"spins along c": {"Co": 0.043, "Pd": 0.006, "Al": -0.002}, "spins along a": {"Co": 0.043, "Pd": 0.001, "Al": -0.002}}}, "ground_state": {"method": "r²SCAN", "program": "dft", "energy_above_hull_meV_per_atom": 54, "magnetic_order": "ferromagnetic"}, "notes_on_the_results": {"notes": ["Spin–orbit coupling is added to the collinear state by second variation. In r²SCAN the spin moments within atomic spheres are Co 1.25, Pd 0.07 μB.", "The spins lie in the plane at right angles to c. Along c they cost 0.065 meV per magnetic atom more, so K = −0.199 MJ/m³, to within about 0.020 from the k-points and how they are summed.", "In meV per magnetic atom, the energy along a less that along c is made of −0.056 from spin–orbit coupling in second variation with smearing, −0.013 from removing the smearing and +0.004 from the dipolar fields between the atoms (without a sample's shape). Half the change in each element's spin–orbit energy is Co +0.012, Pd −0.070, Al −0.001. That splits what two elements cause together equally between them, and would add up to the first part if second order were exact.", "Orbital moments are means over a site's atoms, projected on orthogonalised (Löwdin) atomic orbitals, in second variation, and positive where parallel to the atom's spin.", "As a magnet it has no easy axis, and so no magnetic hardness.", "The dipolar part is summed over the spin density of the run without spin–orbit coupling. It leaves out each atom's field on itself, taking an atom to be all the points that lie nearest to it. With touching spheres as the atoms, it would be +0.003 meV per magnetic atom, in place of +0.004.", "In its projected form, r²SCAN sees the spin density only along the direction that is being tested, so a tilt of the spins away from that direction has no exchange field.", "The finest k-mesh has 6,912 points. The directions' energies are summed on it by tetrahedra, which have no smearing but converge more slowly with the k-mesh. The density, the spin and orbital moments and the elements' shares have a Gaussian smearing of 0.1 eV. The PAW data and the cutoff, of 561 eV, are the defaults of the DFT code.", "The remaining notes are on the crystal's structure and ground state.", "Another structure of this formula, one built by analogy with a form of CoNiAl₂, in space group P4/mmm too but with its atoms arranged differently, lies 38 meV per atom below the crystal."]}, "run_times": {"this_property": ["r²SCAN single point (4 atoms, 864 k-points, spin-polarised): 14 s on 4 vCPUs (Intel Xeon).", "NumPy and SciPy, dipolar sum over the spin density: 2 s on 4 vCPUs (Intel Xeon).", "r²SCAN single point with force-theorem magnetic anisotropy, continued from the converged state (4 atoms, 864 k-points, 6,912-point k-mesh for the non-self-consistent bands, spin-polarised): 86 s on 4 vCPUs (Intel Xeon).", "Together these used 6.8 vCPU-minutes."]}}